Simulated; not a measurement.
{"material": "P4₂/mnm IrO₂(110) on R-3m PdCoO₂(01-15)", "family": "joints between two conductors", "design": {"substrate": "PdCoO2", "film": "IrO2", "fit": 1}, "method": "One abrupt interface between two stoichiometric slabs in vacuum, at 0 K, with the film strained to the substrate. Indices are on the axes of each space group's standard setting. Each crystal was relaxed beforehand in r²SCAN+rVV10 in VASP. The learned potential PET-MAD ranked its faces and endings, and with D3 chose the arrangement, and but for magnetic metals and some other magnets set the film's thinning and inner displacements and each slab's far face, which DFT holds as they are. r²SCAN+rVV10 in our DFT code (PAW, 480 eV, dipole correction) relaxed up to 6 Å on each side of the interface, and the same atoms of each slab alone, for up to three pairs of endings. The values are those of the pair with the highest work of separation less the cost of its two cuts, which is the potential's less what the bare slabs gain in DFT.", "check_against_measurements": {"summary": "The works were compared with published values for 30 pairs. The 6 pairs of solid elements, whose values rest on estimated surface energies, were 0.27 J/m² off (root mean square), but the 24 of a metal on a carbide, nitride or boride, mostly measured as liquid drops and then raised by 28% (the median by which the solid metals' calculated surface energies exceed their liquids' measured surface tensions), were 1.3 J/m² too high on average, and their differences hardly beat predicting none (1.15 against 1.26 J/m²). The work functions of 41 faces, nearly all of elements, were 0.31 eV off, and 0.11 eV too low on average. Works between other compounds, and the distance, are unchecked. About a fifth of the library was added after this comparison: most of its magnets, ordered alloys and semimetals, every crystal of over 24 atoms, and those with Pr, Nd or a noble gas.", "properties": {"work of separation": {"bar": "missed, with an error in a change of 1.18 J/m², against a bar of 0.45 and 1.44 for predicting no change", "least_change_taken_as_resolved": "1.45 J/m²"}, "contact potential": {"bar": "missed, with an error in a change of 0.41 eV, against a bar of 0.30 and 0.82 for predicting no change", "least_change_taken_as_resolved": "0.45 eV"}}}, "warnings": ["Nothing tests how far the two crystals would react in time, or whether this interface could be grown. Other faces, endings or oxygen contents can give very different values."], "substrate": {"formula": "PdCoO2", "space_group": "R-3m", "lattice_lengths_A": [2.817, 2.817, 17.74], "face": "(01-15)", "cells_in_the_ending": 1, "outer_planes_before_relaxing": "Pd, CoO₂ at 1.0 Å, Pd at 2.0 Å, CoO₂ at 3.0 Å", "on_the_relaxed_bare_face": "each element's outermost atom lies at a depth of 0.0 Å for Pd, 0.7 Å for O and 0.9 Å for Co", "bare_work_function_eV": 4.31}, "film": {"formula": "IrO2", "space_group": "P4_2/mnm", "lattice_lengths_A": [4.47, 4.47, 3.159], "face": "(110)", "cells_in_the_ending": 1, "outer_planes_before_relaxing": "O, Ir₂O₂ at 1.2 Å, O at 2.4 Å", "on_the_relaxed_bare_face": "each element's outermost atom lies at a depth of 0.0 Å for O and 1.2 Å for Ir", "note": "The lattice lengths are the unstrained crystal's, and the bare levels the strained film's.", "bare_work_function_eV": 6.03}, "fit": "4 cells of IrO₂(110) on 4 of PdCoO₂(01-15), with [1-11] along [12-3-1], in 80.9 Å² and 192 atoms; the film is strained by +4.9% and −3.5% in the plane and +0.8% along its normal", "values": {"work_of_separation_J_per_m2": 1.97, "shortest_distance_across_A": 1.93, "contact_potential_eV": 1.72}, "standard_errors": {}, "definitions": {"work_of_separation_J_per_m2": "The energy to part the interface into two relaxed slabs, with the film still strained.", "shortest_distance_across_A": "The shortest distance between an atom of the substrate and one of the film.", "contact_potential_eV": "The film's work function less the substrate's, on the bare faces that join."}, "search": ["the learned potential PET-MAD, with D3's dispersion, relaxed 32 placings of 2 pairs of endings, and has a work of separation of 1.83 J/m² for this one", "PdCoO₂ ends, before relaxing and in one cell of its face, in Pd, CoO₂ at 1.0 Å, Pd at 2.0 Å, CoO₂ at 3.0 Å", "IrO₂ ends, before relaxing and in one cell of its face, in O, Ir₂O₂ at 1.2 Å, O at 2.4 Å"], "other_endings": ["in the same DFT with PdCoO₂ ending in CoO₂, Pd at 1.1 Å, CoO₂ at 2.1 Å, which ranks 0.71 J/m² behind: contact potential +0.28 eV and work of separation 1.25 J/m², with a bare work function of 5.75 eV for PdCoO₂ and O–Co nearest across (its joined cell's furthest atom, of O, moved 0.42 Å)"], "bonding": "shortest distance across 1.93 Å (O–Co, the film's atom first); contacts within 1.17 times their covalent radii and 0.7 Å of both atoms' shortest: O–Co 2.5 per nm² at 1.93–2.01 Å, O–Pd 3.7 per nm² at 1.96–2.12 Å, Ir–Pd 2.5 per nm² at 2.50–2.51 Å", "structure": {"cell_A": [[1.409, 7.176, 0.0], [-11.268, 0.0, 0.0], [0.0, 0.0, 38.4]], "symbols": "O Co O Pd O Co O Pd O Co O Pd O Co O Pd O Co O Pd O Co O Pd O Co O Pd O Co O Pd O Co O Pd O Co O Pd O Co O Pd O Co O Pd O Co O Pd O Co O Pd O Co O Pd O Co O Pd O Co O Pd O Co O Pd O Co O Pd O Co O Pd O Co O Pd O Co O Pd O Co O Pd O Co O Pd O Ir Ir O O O O Ir Ir O O O O Ir Ir O O O O Ir Ir O O O O Ir Ir O O O O Ir Ir O O O O Ir Ir O O O O Ir Ir O O O O Ir Ir O O O O Ir Ir O O O O Ir Ir O O O O Ir Ir O O O O Ir Ir O O O O Ir Ir O O O O Ir Ir O O O O Ir Ir O O O", "substrate_atoms": 96, "positions_from_the_learned_potential_A": [[-7.04, 4.76, 7.07], [-8.45, 5.93, 7.29], [-7.04, 7.17, 7.32], [-7.04, 3.2, 8.24], [-8.45, 6.18, 9.1], [-8.45, 0.24, 9.17], [-7.04, 1.49, 9.3], [-8.45, 4.53, 10.22], [-8.45, 0.39, 11.08], [-7.04, 1.63, 11.2], [-8.45, 2.88, 11.34], [-7.04, 5.93, 12.21], [-7.04, 1.79, 13.09], [-8.44, 3.04, 13.21], [-7.03, 4.29, 13.34], [-7.03, 0.15, 14.22], [-8.42, 3.22, 15.08], [-7.02, 4.47, 15.24], [-8.46, 5.7, 15.32], [-8.42, 1.53, 16.14], [-7.01, 4.69, 17.11], [-8.44, 5.93, 17.15], [-7.07, 7.14, 17.26], [-6.97, 3.1, 18.29], [-4.23, 4.76, 7.07], [-5.64, 5.93, 7.29], [-4.23, 7.17, 7.32], [-4.23, 3.2, 8.24], [-5.63, 6.18, 9.1], [-5.64, 0.24, 9.17], [-4.23, 1.49, 9.3], [-5.63, 4.53, 10.22], [-5.63, 0.39, 11.08], [-4.23, 1.63, 11.2], [-5.63, 2.88, 11.34], [-4.23, 5.93, 12.21], [-4.23, 1.77, 13.09], [-5.63, 3.04, 13.22], [-4.22, 4.29, 13.36], [-4.23, 0.11, 14.2], [-5.64, 3.2, 15.11], [-4.23, 4.45, 15.26], [-5.62, 5.72, 15.41], [-5.62, 1.49, 16.18], [-4.26, 4.63, 17.13], [-5.62, 6.01, 17.31], [-4.14, 7.1, 17.31], [-4.31, 2.78, 18.1], [-1.41, 4.76, 7.07], [-2.82, 5.93, 7.29], [-1.41, 7.17, 7.32], [-1.41, 3.2, 8.24], [-2.82, 6.18, 9.1], [-2.82, 0.24, 9.17], [-1.41, 1.49, 9.3], [-2.82, 4.53, 10.22], [-2.82, 0.39, 11.08], [-1.41, 1.63, 11.2], [-2.82, 2.88, 11.34], [-1.41, 5.93, 12.21], [-1.41, 1.77, 13.09], [-2.82, 3.03, 13.22], [-1.41, 4.28, 13.35], [-1.41, 0.13, 14.21], [-2.83, 3.15, 15.11], [-1.42, 4.41, 15.25], [-2.8, 5.69, 15.41], [-2.86, 1.4, 16.16], [-1.41, 4.53, 17.1], [-2.8, 5.79, 17.33], [-1.38, 7.03, 17.44], [-1.63, 2.48, 18.04], [-9.86, 4.76, 7.07], [-0.0, 5.93, 7.29], [-9.86, 7.17, 7.32], [-9.86, 3.2, 8.24], [-0.0, 6.18, 9.1], [-0.0, 0.24, 9.17], [-9.86, 1.49, 9.3], [-0.0, 4.53, 10.22], [0.0, 0.39, 11.08], [-9.86, 1.63, 11.2], [0.0, 2.88, 11.34], [-9.86, 5.93, 12.21], [-9.85, 1.79, 13.08], [-0.0, 3.03, 13.22], [-9.86, 4.28, 13.33], [-9.86, 0.15, 14.19], [0.01, 3.16, 15.1], [-9.86, 4.44, 15.21], [-0.01, 5.66, 15.35], [0.01, 1.47, 16.22], [-9.81, 4.6, 17.08], [-0.01, 5.83, 17.2], [-9.88, 7.04, 17.38], [-9.58, 2.89, 18.03], [-4.94, 2.46, 31.33], [-3.0, 5.16, 30.05], [-6.16, 3.36, 30.15], [-4.99, 5.01, 30.19], [-3.47, 7.1, 30.19], [-4.94, 2.46, 28.86], [-3.02, 5.12, 28.14], [-4.95, 2.44, 26.91], [-4.24, 6.03, 26.91], [-4.48, 0.49, 26.92], [-5.42, 4.39, 26.9], [-3.01, 5.13, 25.65], [-4.95, 2.44, 24.95], [-3.01, 5.15, 23.69], [-6.18, 3.33, 23.69], [-5.0, 4.97, 23.68], [-3.48, 7.09, 23.7], [-4.99, 2.38, 22.42], [-2.96, 5.25, 21.75], [-4.92, 2.47, 20.46], [-4.22, 6.05, 20.45], [-4.48, 0.53, 20.33], [-5.36, 4.4, 20.53], [-2.93, 5.27, 19.19], [-7.4, 4.25, 31.33], [-5.46, 6.95, 30.05], [-8.63, 5.16, 30.15], [-7.45, 6.8, 30.19], [-7.34, 1.72, 30.19], [-7.4, 4.26, 28.86], [-5.49, 6.91, 28.14], [-7.41, 4.24, 26.91], [-8.12, 0.65, 26.91], [-6.95, 2.28, 26.92], [-7.88, 6.19, 26.9], [-5.47, 6.93, 25.65], [-7.41, 4.23, 24.95], [-5.48, 6.92, 23.68], [-8.64, 5.12, 23.69], [-7.47, 6.75, 23.7], [-7.34, 1.69, 23.71], [-7.4, 4.24, 22.46], [-5.47, 6.91, 21.73], [-7.37, 4.18, 20.5], [-8.14, 0.53, 20.42], [-6.94, 2.19, 20.22], [-7.88, 6.09, 20.42], [-5.57, 6.64, 19.19], [-9.87, 6.05, 31.33], [-9.33, 1.57, 30.05], [0.17, 6.95, 30.15], [-0.06, 1.42, 30.19], [-9.81, 3.51, 30.19], [-9.87, 6.05, 28.86], [-9.36, 1.53, 28.14], [-9.88, 6.03, 26.91], [-10.58, 2.44, 26.91], [-9.41, 4.08, 26.92], [-0.49, 0.8, 26.9], [-9.35, 1.54, 25.65], [-9.88, 6.03, 24.95], [-9.34, 1.53, 23.7], [0.16, 6.93, 23.67], [-0.07, 1.39, 23.66], [-9.81, 3.48, 23.69], [-9.9, 5.98, 22.45], [-9.29, 1.48, 21.75], [-9.86, 6.03, 20.53], [-10.58, 2.4, 20.58], [-9.36, 4.05, 20.41], [-0.49, 0.8, 20.5], [-9.52, 1.38, 19.27], [-2.47, 0.67, 31.33], [-0.53, 3.36, 30.05], [-3.7, 1.57, 30.15], [-2.52, 3.21, 30.19], [-1.0, 5.31, 30.19], [-2.47, 0.67, 28.86], [-0.56, 3.32, 28.14], [-2.48, 0.65, 26.91], [-1.78, 4.24, 26.91], [-0.61, 5.87, 26.92], [-2.95, 2.6, 26.9], [-0.55, 3.34, 25.65], [-2.48, 0.64, 24.95], [-0.55, 3.35, 23.71], [-3.72, 1.55, 23.68], [-2.55, 3.19, 23.68], [-1.02, 5.3, 23.71], [-2.51, 0.62, 22.41], [-0.53, 3.41, 21.78], [-2.47, 0.71, 20.45], [-1.72, 4.35, 20.5], [-0.57, 5.95, 20.3], [-2.93, 2.68, 20.52], [-0.46, 3.39, 19.35]], "relaxed_positions_A": [[-7.04, 4.76, 7.07], [-8.45, 5.93, 7.29], [-7.04, 7.17, 7.32], [-7.04, 3.2, 8.24], [-8.45, 6.18, 9.1], [-8.45, 0.24, 9.17], [-7.04, 1.49, 9.3], [-8.45, 4.53, 10.22], [-8.45, 0.39, 11.08], [-7.04, 1.63, 11.2], [-8.45, 2.88, 11.34], [-7.04, 5.93, 12.21], [-7.04, 1.78, 13.09], [-8.45, 3.04, 13.21], [-7.04, 4.29, 13.33], [-7.04, 0.14, 14.21], [-8.44, 3.2, 15.08], [-7.03, 4.46, 15.22], [-8.46, 5.69, 15.31], [-8.43, 1.5, 16.14], [-7.03, 4.68, 17.08], [-8.45, 5.92, 17.14], [-7.09, 7.12, 17.28], [-6.99, 3.1, 18.28], [-4.23, 4.76, 7.07], [-5.64, 5.93, 7.29], [-4.23, 7.17, 7.32], [-4.23, 3.2, 8.24], [-5.63, 6.18, 9.1], [-5.64, 0.24, 9.17], [-4.23, 1.49, 9.3], [-5.63, 4.53, 10.22], [-5.63, 0.39, 11.08], [-4.23, 1.63, 11.2], [-5.63, 2.88, 11.34], [-4.23, 5.93, 12.21], [-4.23, 1.77, 13.09], [-5.63, 3.03, 13.22], [-4.22, 4.29, 13.36], [-4.23, 0.1, 14.2], [-5.65, 3.18, 15.1], [-4.24, 4.43, 15.26], [-5.62, 5.71, 15.39], [-5.64, 1.45, 16.14], [-4.28, 4.61, 17.15], [-5.62, 6.0, 17.3], [-4.14, 7.1, 17.34], [-4.36, 2.72, 18.02], [-1.41, 4.76, 7.07], [-2.82, 5.93, 7.29], [-1.41, 7.17, 7.32], [-1.41, 3.2, 8.24], [-2.82, 6.18, 9.1], [-2.82, 0.24, 9.17], [-1.41, 1.49, 9.3], [-2.82, 4.53, 10.22], [-2.82, 0.39, 11.08], [-1.41, 1.63, 11.2], [-2.82, 2.88, 11.34], [-1.41, 5.93, 12.21], [-1.41, 1.77, 13.1], [-2.83, 3.02, 13.23], [-1.42, 4.28, 13.34], [-1.41, 0.12, 14.22], [-2.84, 3.13, 15.12], [-1.43, 4.4, 15.25], [-2.82, 5.67, 15.39], [-2.86, 1.37, 16.18], [-1.43, 4.49, 17.11], [-2.81, 5.76, 17.32], [-1.39, 6.98, 17.41], [-1.69, 2.44, 18.16], [-9.86, 4.76, 7.07], [-0.0, 5.93, 7.29], [-9.86, 7.17, 7.32], [-9.86, 3.2, 8.24], [-0.0, 6.18, 9.1], [-0.0, 0.24, 9.17], [-9.86, 1.49, 9.3], [-0.0, 4.53, 10.22], [0.0, 0.39, 11.08], [-9.86, 1.63, 11.2], [0.0, 2.88, 11.34], [-9.86, 5.93, 12.21], [-9.86, 1.79, 13.09], [-0.01, 3.02, 13.22], [-9.87, 4.28, 13.32], [-9.87, 0.15, 14.21], [-0.0, 3.15, 15.12], [-9.87, 4.43, 15.21], [-0.02, 5.65, 15.36], [-0.02, 1.46, 16.27], [-9.83, 4.59, 17.06], [-0.02, 5.8, 17.21], [-9.9, 7.01, 17.41], [-9.59, 2.86, 18.0], [-4.9, 2.48, 31.3], [-2.96, 5.18, 30.01], [-6.13, 3.39, 30.12], [-4.95, 5.03, 30.16], [-3.43, 7.13, 30.15], [-4.9, 2.48, 28.82], [-2.99, 5.14, 28.11], [-4.91, 2.47, 26.88], [-4.21, 6.05, 26.87], [-4.45, 0.51, 26.89], [-5.38, 4.42, 26.87], [-2.98, 5.16, 25.62], [-4.92, 2.46, 24.91], [-2.98, 5.17, 23.67], [-6.15, 3.35, 23.68], [-4.97, 4.99, 23.65], [-3.45, 7.11, 23.68], [-4.96, 2.4, 22.43], [-2.92, 5.28, 21.73], [-4.85, 2.52, 20.46], [-4.18, 6.09, 20.44], [-4.42, 0.57, 20.31], [-5.32, 4.43, 20.54], [-2.88, 5.32, 19.19], [-7.37, 4.28, 31.3], [-5.43, 6.98, 30.01], [-8.6, 5.18, 30.12], [-7.42, 6.82, 30.16], [-7.31, 1.74, 30.15], [-7.37, 4.28, 28.82], [-5.45, 6.93, 28.11], [-7.38, 4.26, 26.88], [-8.08, 0.67, 26.87], [-6.91, 2.31, 26.89], [-7.85, 6.21, 26.87], [-5.44, 6.95, 25.62], [-7.38, 4.25, 24.91], [-5.44, 6.94, 23.66], [-8.62, 5.14, 23.67], [-7.44, 6.78, 23.66], [-7.32, 1.71, 23.68], [-7.38, 4.26, 22.45], [-5.43, 6.94, 21.71], [-7.33, 4.24, 20.5], [-8.1, 0.56, 20.43], [-6.89, 2.23, 20.21], [-7.86, 6.15, 20.43], [-5.58, 6.62, 19.2], [-9.83, 6.07, 31.3], [-9.3, 1.59, 30.01], [0.21, 6.98, 30.12], [-0.02, 1.44, 30.16], [-9.77, 3.54, 30.15], [-9.83, 6.07, 28.82], [-9.33, 1.55, 28.11], [-9.84, 6.05, 26.88], [-10.55, 2.46, 26.87], [-9.38, 4.1, 26.89], [-0.45, 0.83, 26.87], [-9.31, 1.57, 25.62], [-9.84, 6.05, 24.91], [-9.3, 1.55, 23.68], [0.19, 6.96, 23.65], [-0.04, 1.41, 23.63], [-9.78, 3.5, 23.68], [-9.89, 5.98, 22.42], [-9.24, 1.53, 21.74], [-9.82, 6.08, 20.5], [-10.53, 2.45, 20.58], [-9.33, 4.1, 20.44], [-0.44, 0.85, 20.52], [-9.5, 1.39, 19.28], [-2.44, 0.69, 31.3], [-0.5, 3.39, 30.01], [-3.67, 1.59, 30.12], [-2.49, 3.23, 30.16], [-0.97, 5.33, 30.15], [-2.44, 0.69, 28.82], [-0.52, 3.34, 28.11], [-2.45, 0.67, 26.88], [-1.74, 4.26, 26.87], [-0.57, 5.89, 26.89], [-2.92, 2.62, 26.87], [-0.51, 3.36, 25.62], [-2.45, 0.67, 24.91], [-0.51, 3.37, 23.68], [-3.68, 1.56, 23.66], [-2.51, 3.21, 23.65], [-0.99, 5.32, 23.69], [-2.51, 0.6, 22.38], [-0.48, 3.46, 21.77], [-2.41, 0.76, 20.39], [-1.67, 4.39, 20.49], [-0.51, 6.0, 20.28], [-2.86, 2.73, 20.58], [-0.39, 3.45, 19.32]], "largest_force_eV_per_A": 0.072}, "run_times": ["structure search with the learned potential PET-MAD and D3 (192 atoms): 659 s on 16 vCPUs (AMD EPYC).", "r²SCAN+rVV10 relaxation of a slab in our DFT code, 5 runs (96 to 192 atoms): 98 to 724 s each on 16 vCPUs (AMD EPYC).", "r²SCAN+rVV10 single point of a slab in our DFT code, 2 runs (192 atoms): 429 to 607 s each on 60 vCPUs (Intel Xeon).", "r²SCAN+rVV10 single point of a slab in our DFT code, 3 runs (96 atoms): 168 to 360 s each on 16 vCPUs (AMD EPYC)."]}